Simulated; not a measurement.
{"formula": "CeRu4As12", "space_group": "Im-3", "property": "magnetic moments under pressure", "method": {"name": "r²SCAN, from cells of slightly less and more volume with the shape and atoms relaxed, at 0 K", "program": "dft", "known_error": "In our tests of r²SCAN on three strongly magnetic metals, the net moment's fall with pressure was within 12% of the measured one in two of them, but three times too small in YFe₂, and in 29 crystals whose d ln m/d ln V was 1 or more, another meta-GGA found no magnetic order in half, and typically differed by a factor of two in the rest."}, "notes": ["The remaining notes are on the crystal's structure and ground state.", "r²SCAN leaves the 4f electron of trivalent Ce at the Fermi level, which can make an insulator a metal. A partly filled 4f shell has several states in r²SCAN, and a calculation can end in one that is up to 0.1 eV per atom above the lowest.", "r²SCAN can give a metal moments that are too large, or that the real one lacks, and can choose the wrong order."], "caution": "The crystal's structure or ground state is in some doubt; see the notes after the results.", "structure": {"cell": {"a": 8.529}, "sites": [["Ce", "2a", 0, 0, 0], ["Ru", "8c", 0.25, 0.25, 0.25], ["As", "24g", 0, 0.1493, 0.3489]], "relaxed_in": "r²SCAN", "starting_structure": "a calculated one from the Materials Project"}, "values": {"log_moment_slope_with_log_volume": null, "hydrostatic_bulk_modulus_GPa": null}, "ground_state": {"method": "r²SCAN", "program": "dft", "energy_above_hull_meV_per_atom": 0, "magnetic_order": "antiferromagnetic"}, "notes_on_the_results": {"notes": ["The moments end in another state, even with no strain, so the numbers that follow may be far off, and don't count as results. With 2% less and more volume (steps of 0.02 in ln V), and the shape and atoms relaxed, in the same magnetic order, the pressure changes by +2.86 and −2.60 GPa, which is a bulk modulus of 137 GPa. The integral of the spin density's size, which is 0.07 μB per atom, changes by −2.66% when squeezed and by +2.38% when stretched, but some spins turn over, so no slope is given.", "The remaining notes are on the crystal's structure and ground state.", "The ground state's bands, in r²SCAN, touch or overlap only slightly, and that functional can close a real gap."]}, "run_times": {"this_property": ["r²SCAN relaxation in a fixed cell, 3 runs (34 atoms, 128 k-points, spin-polarised): from 3.5 min (3 steps) to 3.8 min (2 steps) on 16 vCPUs (AMD EPYC), summing to 11 min."]}}